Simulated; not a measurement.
{"formula": "MnInF5", "space_group": "Immm", "property": "magnetocrystalline anisotropy and orbital moments", "method": {"name": "r²SCAN with spin–orbit coupling, in the projected form, by second variation", "program": "dft", "known_error": "On insulators with first-row d³ or high-spin d⁵ ions in our tests, it missed the measured anisotropy by up to 0.35 meV per magnetic atom. On eight of those in the DFT code, second variation missed by up to 0.13 meV, which was half of that crystal's measured value, and gave the wrong sign for one with a tiny anisotropy. r²SCAN has no unique form for spins that can tilt. On 60 random magnets with small cells, in the DFT code but with older PAW data and coarser k-meshes, the spin–orbit part in its multicollinear form, which we trust less, differed from the projected form's by a median of 21%, and had the other sign for 6. In the projected form, second variation came within 10% of self-consistent runs for 56 of the 58 of those that had both."}, "notes": ["These values belong to the calculated collinear order, which may well not be the real one, and another order would have others.", "The anisotropy is for 0 K, and includes the dipolar energy.", "An element's sites are numbered as they come in the structure.", "The remaining notes are on the crystal's structure and ground state.", "In our tests on five chlorides and bromides, the gap in r²SCAN with a U was up to 1.5 eV too narrow. We have tested no fluoride, whose gap may be several eV too narrow.", "r²SCAN+U can choose the wrong magnetic order, or give one to a crystal that really has none."], "caution": "The crystal's structure or ground state is in some doubt; see the notes after the results.", "structure": {"cell": {"a": 4.033, "b": 6.655, "c": 8.089}, "sites": [["Mn", "2a", 0, 0, 0], ["In", "2c", 0.5, 0.5, 0], ["F", "2d", 0.5, 0, 0.5], ["F", "4h", 0, 0.3113, 0.5], ["F", "4i", 0, 0, 0.2436]], "relaxed_in": "r²SCAN+U (U = 1.7 eV on Mn)", "starting_structure": "a guess, made by putting other elements into a known structure and scaling its cell"}, "values": {"anisotropy_constant_MJ_per_m3": 0.021, "anisotropy_energy_meV_per_magnetic_atom": 0.014, "easy_axis": "c", "hard_axis": "[3 −1 0]", "direction_is_clear_of_the_known_error": false}, "ground_state": {"method": "r²SCAN+U", "program": "dft", "energy_above_hull_meV_per_atom": 82, "magnetic_order": "antiferromagnetic"}, "notes_on_the_results": {"notes": ["In the calculated order, spins are opposed in all of the Mn–Mn pairs at 4.03 Å and in half at 5.61 Å. The real crystal's pattern can be another.", "Spin–orbit coupling is added to the collinear state by second variation. In r²SCAN the spin moments within atomic spheres are Mn ±4.09, F3 ±0.03 μB. This calculation leaves out the U, so its moments and gap differ from the ground state's. Without spin–orbit coupling, and on a rough k-mesh, the gap is about 2.4 eV.", "The easiest direction comes out as c. Spins along [0.91 1 0] cost 0.0141 meV per magnetic atom more, and along [3 −1 0], the hardest, 0.0416. The barrier between the first two is K = 0.0207 MJ/m³. K is less than semilocal functionals usually miss by in an insulator, so which direction is easier isn't settled. The order has less symmetry than the crystal, and this is for the domain whose spins are reversed by the shortest step along [1 −1 1] and kept by that along [111].", "In meV per magnetic atom, the energy along [0.91 1 0] less that along c is made of −0.0112 from spin–orbit coupling in second variation and +0.0253 from the dipolar fields between the atoms (without a sample's shape). Half the change in each element's spin–orbit energy is Mn +0.0051, In +0.0053, F −0.0199. That splits what two elements cause together equally between them, and would add up to the first part if second order were exact.", "Orbital moments projected on orthogonalised (Löwdin) atomic orbitals are all under 0.002 μB.", "The dipolar part is summed over the spin density of the run without spin–orbit coupling. It leaves out each atom's field on itself, taking an atom to be all the points that lie nearest to it. With touching spheres as the atoms, it would be −0.0132 meV per magnetic atom, in place of +0.0253.", "In its projected form, r²SCAN sees the spin density only along the direction that is being tested, so a tilt of the spins away from that direction has no exchange field.", "The finest k-mesh has 360 points, with a smearing of 0.05 eV. The directions are compared by their free energies at that smearing. The PAW data and the cutoff, of 627 eV, are the defaults of the DFT code.", "The remaining notes are on the crystal's structure and ground state.", "Another structure of this formula, one built by analogy in space group Cmcm, lies 9 meV per atom below the crystal."]}, "run_times": {"this_property": ["r²SCAN single point (14 atoms, 45 k-points, spin-polarised): 10 s on 4 vCPUs (Intel Xeon).", "NumPy and SciPy, dipolar sum over the spin density: 8 s on 4 vCPUs (Intel Xeon).", "r²SCAN single point with force-theorem magnetic anisotropy, continued from the converged state (14 atoms, 45 k-points, 360-point k-mesh for the non-self-consistent bands, spin-polarised): 2.3 min on 4 vCPUs (Intel Xeon).", "Together these used 10 vCPU-minutes."]}}